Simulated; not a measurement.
{"formula": "LiPaVS4", "space_group": "Imma", "property": "magnetocrystalline anisotropy and orbital moments", "method": {"name": "r²SCAN with spin–orbit coupling, in the projected form, self-consistently, without the spins' canting", "program": "dft", "known_error": "On insulators with first-row d³ or high-spin d⁵ ions in our tests, it missed the measured anisotropy by up to 0.35 meV per magnetic atom. On eight of those in the DFT code, second variation missed by up to 0.13 meV, which was half of that crystal's measured value, and gave the wrong sign for one with a tiny anisotropy. r²SCAN has no unique form for spins that can tilt. On 60 random magnets with small cells, in the DFT code but with older PAW data and coarser k-meshes, the spin–orbit part in its multicollinear form, which we trust less, differed from the projected form's by a median of 21%, and had the other sign for 6."}, "notes": ["The anisotropy is for 0 K, and includes the dipolar energy.", "The remaining notes are on the crystal's structure and ground state.", "Few compounds of Pa have been made, so a missing competing phase is likelier than usual.", "With spin–orbit coupling a gap in r²SCAN is usually too narrow, so it needn't be nearer the real one than the gap without.", "r²SCAN can choose the wrong magnetic order, or give one to a crystal that really has none."], "caution": "Some of these results are doubtful; see the notes after them.", "structure": {"cell": {"a": 7.305, "b": 8.141, "c": 10.044}, "sites": [["Li", "4e", 0, 0.25, 0.6525], ["Pa", "4a", 0, 0, 0], ["V", "4c", 0.25, 0.25, 0.25], ["S", "8h", 0, 0.036, 0.2577], ["S", "8i", 0.2396, 0.25, 0]], "relaxed_in": "r²SCAN", "starting_structure": "a calculated one from the Alexandria database"}, "values": {"anisotropy_constant_MJ_per_m3": 0.13, "anisotropy_energy_meV_per_magnetic_atom": 0.12, "easy_axis": "b", "hard_axis": "a", "direction_is_clear_of_the_known_error": false}, "ground_state": {"method": "r²SCAN", "program": "dft", "energy_above_hull_meV_per_atom": 0, "magnetic_order": "antiferromagnetic"}, "notes_on_the_results": {"notes": ["In the calculated order, spins are opposed in all of the V–V pairs at 3.65 Å. The real crystal's pattern can be another.", "The anisotropy is from self-consistent runs with spin–orbit coupling, which is too strong in a 5f shell for second variation. In r²SCAN, without the coupling, the spin moments within atomic spheres are V ±2.17 μB. Without spin–orbit coupling, and on a rough k-mesh, the gap is about 0.7 eV. With the coupling, the narrowest in the self-consistent runs is 0.52 eV.", "The easiest direction comes out as b. Spins along c cost 0.122 meV per magnetic atom more, and along a, the hardest, 0.611. The barrier between the first two is K = 0.130 MJ/m³. In our tests on insulators semilocal functionals have missed by as much as this K, so which direction is easiest is in some doubt.", "None of our tests against measurement had a 5f shell with so small a moment, or none.", "The dipolar part is summed over the spin density of the run without spin–orbit coupling. It leaves out each atom's field on itself, taking an atom to be all the points that lie nearest to it.", "In its projected form, r²SCAN sees the spin density only along the direction that is being tested, so a tilt of the spins away from that direction has no exchange field. Symmetry lets the spins cant when they lie along some of these directions. The projected form leaves out the energy of that canting, which can exceed the whole anisotropy, and reverse its sign.", "The finest k-mesh has 192 points, with a smearing of 0.05 eV. The directions are compared by their free energies at that smearing. The PAW data and the cutoff, of 429 eV, are the defaults of the DFT code.", "The remaining notes are on the crystal's structure and ground state.", "Without a U, the gap in r²SCAN of a compound with moments on an open d shell can be several times too narrow."]}, "run_times": {"this_property": ["r²SCAN single point (14 atoms, 4×4×4 k-mesh, spin-polarised): 16 s on 16 vCPUs (Intel Xeon).", "NumPy and SciPy, dipolar sum over the spin density: 6 s on 16 vCPUs (Intel Xeon).", "r²SCAN+SOC single point, 6 runs (14 atoms, non-collinear): from 29 s (4×4×4 k-mesh) to 65 s (192 k-points) on 16 vCPUs (Intel Xeon), summing to 4.6 min.", "Together these used 79 vCPU-minutes."]}}